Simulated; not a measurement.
{"material": "amorphous Ga₄₃Ge₃₀Zn₂₇ oxide", "nominal_atomic_percent": {"Ga": 17.1, "Ge": 11.93, "O": 60.24, "Zn": 10.74}, "how_its_cells_were_made": "The learned potential PET-MAD-S 1.6 cooled 6 melts of about 101 atoms (starting temperature 3200 to 3500 K) at 71 to 77 K/ps, with its pressure corrected to DFT's, to 45% of their starting temperature, and then to 300 K in a few ps. VASP, in r²SCAN+rVV10 without spin, then relaxed each glass's atoms and volume at 0 K. Springs kept the hot anions from pairing. So fast a quench leaves more disorder than a real glass has, and the composition may really crystallise or unmix.", "cell": "Number 1 of 6. One cell's values scatter about the glass's.", "atoms_in_the_cell": {"Ga": 18, "Ge": 12, "O": 62, "Zn": 11}, "structure": {"method": "A learned potential's quench, last relaxed in r²SCAN+rVV10 by our DFT code.", "cubic_cell_side_angstrom": 10.719, "positions_angstrom": {"Ga": [[3.96, 4.19, 5.71], [7.16, 4.57, 2.84], [9.02, 6.38, 4.86], [8.02, 0.0, 6.24], [1.52, 3.99, 8.19], [9.23, 2.51, 1.21], [6.36, 8.58, 4.48], [1.64, 2.44, 1.87], [0.79, 1.34, 9.72], [7.57, 7.78, 7.08], [3.59, 9.22, 5.46], [7.66, 0.09, 2.78], [10.32, 8.81, 8.44], [6.07, 2.0, 4.57], [1.88, 8.6, 2.92], [8.83, 3.28, 5.38], [5.27, 10.39, 7.69], [2.62, 8.16, 8.23]], "Ge": [[3.72, 4.35, 10.56], [5.02, 5.78, 7.96], [9.31, 5.16, 7.85], [6.52, 10.06, 0.13], [8.22, 1.46, 9.37], [0.29, 8.76, 5.49], [2.91, 1.6, 7.5], [4.44, 6.57, 3.7], [4.39, 0.18, 2.54], [10.57, 7.53, 0.57], [10.44, 0.96, 3.91], [7.68, 7.07, 9.87]], "O": [[9.18, 1.15, 2.62], [6.42, 6.8, 8.21], [2.04, 0.73, 6.22], [4.39, 2.76, 4.66], [9.7, 9.59, 6.51], [6.26, 8.42, 10.23], [7.18, 9.44, 1.73], [8.48, 8.29, 8.68], [2.86, 3.4, 7.0], [6.69, 6.11, 0.33], [9.64, 1.55, 5.39], [1.16, 1.88, 3.65], [0.4, 7.62, 9.65], [7.43, 7.35, 5.26], [3.76, 9.38, 7.27], [2.23, 3.85, 9.84], [0.33, 10.44, 8.92], [10.69, 3.35, 1.84], [0.3, 6.1, 1.46], [10.46, 7.44, 4.51], [8.54, 5.49, 9.39], [7.01, 2.71, 9.23], [3.46, 6.52, 7.84], [5.5, 4.62, 6.67], [3.62, 6.02, 0.33], [8.7, 0.74, 7.88], [5.73, 7.68, 2.93], [7.34, 3.37, 4.25], [9.69, 2.17, 10.15], [0.04, 10.01, 4.08], [4.99, 4.59, 9.23], [2.67, 3.98, 1.7], [5.9, 0.19, 9.3], [5.0, 0.01, 0.85], [4.37, 10.53, 4.38], [0.73, 8.78, 1.48], [8.5, 3.76, 7.12], [6.65, 9.49, 6.8], [7.57, 10.03, 4.45], [5.37, 5.05, 2.96], [8.82, 7.65, 0.53], [4.74, 7.8, 5.14], [9.82, 4.65, 4.66], [0.31, 5.18, 7.8], [1.99, 8.72, 4.78], [2.9, 1.15, 9.21], [8.33, 6.0, 3.02], [1.02, 8.34, 7.19], [3.1, 8.72, 9.91], [4.66, 1.38, 7.18], [7.92, 0.46, 0.08], [3.03, 7.14, 2.73], [6.98, 1.57, 6.07], [6.07, 1.11, 2.94], [3.39, 5.51, 4.68], [9.03, 6.52, 6.8], [3.44, 1.66, 2.53], [0.84, 2.24, 8.09], [7.73, 3.54, 1.39], [4.85, 3.12, 0.5], [1.32, 1.02, 0.7], [3.04, 9.79, 2.15]], "Zn": [[4.36, 3.43, 2.54], [6.75, 4.21, 10.48], [6.43, 2.95, 7.41], [7.33, 7.34, 1.87], [2.87, 1.4, 4.56], [4.54, 7.61, 10.65], [2.16, 5.81, 1.64], [10.15, 4.97, 2.74], [2.13, 9.92, 0.35], [4.59, 1.46, 10.19], [10.7, 0.74, 7.12]]}}, "density": {"method": "The volume that VASP's r²SCAN+rVV10 gave after the learned potential's quench.", "known_error": "It was 4% from the measured density (root mean square) in 45 oxide glasses and dense films.", "g_per_cm3": 5.17}, "thermal_conductivity": {"method": "Calculated by the harmonic theory of Allen and Feldman, in r²SCAN+rVV10 without spin, by our plane-wave PAW DFT code. That relaxed the cell's atoms again at its volume, to 0.003 eV/Å, and found its force constants by perturbation theory, at 500 eV and Γ. They were interpolated to 4×4×4 wavevectors, with the long-ranged forces of the Born charges. A mode's diffusivity sums its couplings to the others by the heat flux, and we gave that sum's delta function a Gaussian's standard deviation of 1 meV, which is four spacings of the lower half of the modes. The modes have Bose–Einstein statistics, and the structure is frozen at every temperature. Anharmonicity, the long free paths of sound waves, any electrons' heat and a film's interfaces are left out.", "known_error": "It usually reads low, and it failed its check on films. For about 55 bulk oxide glasses at room temperature, it gave a median 0.8 of the measured value, and 0.65 to 1.1 for eight in ten. About a quarter of those were measured as diffusivities, which we multiplied by our own heat capacities. For 19 oxide and nitride films the median was 0.8 too, but that range was 0.5 to 1.6, and it predicted the changes between one laboratory's films no better than assuming none. In–Zn and In–Ga–Zn oxides read 0.45 to 0.75, and no oxide of Hf or Zr could be checked. Other temperatures are nearly unchecked, and the cold values can be much lower still, as Si₃N₄'s was at 100 K.", "at_300_k_w_per_m_k": 0.836, "along_x_y_and_z_at_300_k_w_per_m_k": [0.789, 0.84, 0.88], "by_temperature_w_per_m_k": {"100 K": 0.474, "150 K": 0.625, "200 K": 0.723, "250 K": 0.79, "300 K": 0.836, "400 K": 0.894, "500 K": 0.927, "600 K": 0.946}}, "dielectric_response": {"method": "Perturbation theory in r²SCAN+rVV10 by our DFT code, on a shifted 2×2×2 mesh, with the ions' part from the harmonic modes at Γ. One soft mode can dominate that part in a cell.", "known_error": "These weren't themselves checked against measurements. In 356 oxide cells both constants were a median 2% above those of a method in VASP, whose static constant erred by about 25% against measured oxides. That one was 1.6 to 1.8 times too high for five of nine films with much La or Zr, and only 0.4 to 0.6 of the four highest measured constants, those of Nb₂O₅, SrTa₂O₆, LaLuO₃ and a bismuth borate.", "electronic_dielectric_constant": 3.59, "static_dielectric_constant": 13.0, "mean_born_charges_e": {"Ga": 2.98, "Ge": 3.53, "O": -1.94, "Zn": 2.21}}, "run_times": ["r²SCAN+rVV10 relaxation, perturbation theory with a field and Allen–Feldman sums in our DFT code (103 atoms): 551 s on 16 vCPUs (AMD EPYC)."]}